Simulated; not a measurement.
{"material": "amorphous Al₀.₆Nb₀.₄O₁.₉ on GaAs", "family": "amorphous insulators on silicon, germanium and other cubic channels", "design": {"channel": "GaAs", "host": "Al", "guest": "Nb", "share": 0.4, "nitrogen": 0}, "what": "one periodic stack of amorphous Al₀.₆Nb₀.₄O₁.₉ and GaAs(001), with two interfaces", "formula": "Al29Ga48Nb19As40O103", "method": "A stack is periodic, with two abrupt interfaces on GaAs(001), and has no native oxide, interlayer, hydrogen or fixed charge. Both of the channel's faces end in Ga. The insulator has just enough extra anions to take the electrons of the faces' cut bonds. The insulator was melted and quenched between the faces by the learned potential PET-MAD, with every mass set to 25 u, under restraints that keep the channel whole, its back bonds free of anions, the anions apart and the film unpolarised. Then r²SCAN relaxed it for up to about eight steps at one k-point, with the channel's inner planes held, and lined up the two sides by the potentials at their atoms. The insulator's edges are medians over 6 cells of the glass alone, which PET-MAD quenched and r²SCAN relaxed. They are from PBE0 with 1/ε∞ of exact exchange, in one snapshot of PET-MAD's zero-point and 300 K vibrations. The channel's edges are HSE06's at r²SCAN's lattice, with the valence edge raised as spin–orbit coupling raises r²SCAN's. The code is our DFT code, but for the channel's lattice and spin–orbit shift and the glass's ε∞, which are VASP's.", "check_against_measurements": {"summary": "This method failed its check, against internal photoemission from one group on 12 channels and photoemission from seven groups on silicon. Between channels, a change in the insulator's conduction edge over the channel's valence edge was 0.68 eV off (root mean square), where 0.5 was allowed and predicting no change gives 0.70. A change of insulator was 0.69 eV off for electrons, against 0.64, and 0.87 for holes, against 0.92. Without silica, both were about twice as far off as predicting no change. Against internal photoemission, the conduction edges of insulators other than silica lay 0.5 eV too low on silicon, on average, and 0.5 eV too high on germanium. Barriers for holes were 0.7 eV too high on average, and Al₂O₃'s and HfO₂'s on silicon 0.9 to 2.3 eV too high. Nine of the alloy channels weren't compared, SiGe among them. The channel's gap, which the barrier for electrons subtracts, is unchecked, as are the density, the permittivity and the bonds.", "properties": {}}, "caveats": ["The potential feels no long-range field, and it sets where the ions near the interface end up, and so the interface's dipole. Melting eight pairs again in r²SCAN moved their mean barriers by up to 0.7 eV, and the standard errors leave that out.", "A stack has a gap if r²SCAN gives it over 0.3 eV at its one k-point. The others are averaged in, and the mean is unsound if they are the majority.", "By our own rule, a cell is partly crystallised if its cations' strongest Bragg peak is over half a perfect crystal's. Glassy ones have 0.15 to 0.4 of it, and some lie between.", "The hybrid's gaps of these glasses can miss those of real films by about 2 eV either way. Silica's is 9.9 eV against a measured 8.9 (Afanas'ev and Stesmans, 2000)."], "against_photoemission": "This very pair wasn't compared. In the check's Al₂O₃ on GaAs, the insulator's conduction edge over the channel's valence edge is 0.12 eV below one group's measured value, and the barrier for holes is 1.19 eV above what follows from that group's gap of the insulator. This design may miss by another amount.", "this_stack": {"electron_barrier_ev": 1.27, "hole_barrier_ev": 3.784, "r2scan_gap_at_one_k_point_ev": 1.461}, "mean_of_all_stacks": {"electron_barrier_ev": 1.296, "hole_barrier_ev": 3.758, "percent_with_a_gap": 100.0}, "partly_crystallised": false, "strongest_bragg_peak_of_the_cations": 0.211, "mean_atom_of_the_channel_faces": {"bonds_to_insulator_anions": 2.0, "bonds_to_insulator_cations": 0.188, "bonds_along_the_face": 0.0, "share_with_under_four_bonds": 0.062}, "largest_force_left_ev_angstrom": 0.107, "quench_ps": 14.1, "structure_from_learned_potential": {"lattice_angstrom": [[11.336, 0.0, 0.0], [0.0, 11.336, 0.0], [0.0, 0.0, 32.871]], "sites_fractional": [["Ga", 0.0453, 0.0493, 0.4214], ["Ga", 0.2499, 0.2512, 0.4307], ["Ga", 0.0216, 0.5251, 0.422], ["Ga", 0.2543, 0.7573, 0.4289], ["Ga", 0.4946, 0.9891, 0.4322], ["Ga", 0.7149, 0.2373, 0.4389], ["Ga", 0.5016, 0.517, 0.435], ["Ga", 0.7355, 0.7337, 0.4354], ["As", 0.1261, 0.3728, 0.386], ["As", 0.3791, 0.1261, 0.3893], ["As", 0.1267, 0.8812, 0.3869], ["As", 0.3743, 0.6249, 0.3878], ["As", 0.6188, 0.3769, 0.3926], ["As", 0.8687, 0.137, 0.3932], ["As", 0.6327, 0.8763, 0.3909], ["As", 0.8698, 0.6329, 0.3874], ["Ga", 0.9976, 0.2525, 0.3447], ["Ga", 0.2562, 0.0046, 0.3448], ["Ga", 0.9976, 0.755, 0.3449], ["Ga", 0.2526, 0.4994, 0.3447], ["Ga", 0.4996, 0.2518, 0.3463], ["Ga", 0.7545, 0.0008, 0.3468], ["Ga", 0.5029, 0.7513, 0.3465], ["Ga", 0.7471, 0.4993, 0.3465], ["As", 0.125, 0.125, 0.3018], ["As", 0.375, 0.375, 0.3018], ["As", 0.125, 0.625, 0.3018], ["As", 0.375, 0.875, 0.3018], ["As", 0.625, 0.125, 0.3018], ["As", 0.875, 0.375, 0.3018], ["As", 0.625, 0.625, 0.3018], ["As", 0.875, 0.875, 0.3018], ["Ga", 0.0, 0.0, 0.2587], ["Ga", 0.25, 0.25, 0.2587], ["Ga", 0.0, 0.5, 0.2587], ["Ga", 0.25, 0.75, 0.2587], ["Ga", 0.5, 0.0, 0.2587], ["Ga", 0.75, 0.25, 0.2587], ["Ga", 0.5, 0.5, 0.2587], ["Ga", 0.75, 0.75, 0.2587], ["As", 0.125, 0.375, 0.2155], ["As", 0.375, 0.125, 0.2155], ["As", 0.125, 0.875, 0.2155], ["As", 0.375, 0.625, 0.2155], ["As", 0.625, 0.375, 0.2155], ["As", 0.875, 0.125, 0.2155], ["As", 0.625, 0.875, 0.2155], ["As", 0.875, 0.625, 0.2155], ["Ga", 0.0, 0.25, 0.1724], ["Ga", 0.25, 0.0, 0.1724], ["Ga", 0.0, 0.75, 0.1724], ["Ga", 0.25, 0.5, 0.1724], ["Ga", 0.5, 0.25, 0.1724], ["Ga", 0.75, 0.0, 0.1724], ["Ga", 0.5, 0.75, 0.1724], ["Ga", 0.75, 0.5, 0.1724], ["As", 0.125, 0.125, 0.1293], ["As", 0.375, 0.375, 0.1293], ["As", 0.125, 0.625, 0.1293], ["As", 0.375, 0.875, 0.1293], ["As", 0.625, 0.125, 0.1293], ["As", 0.875, 0.375, 0.1293], ["As", 0.625, 0.625, 0.1293], ["As", 0.875, 0.875, 0.1293], ["Ga", 0.9982, 0.9951, 0.0852], ["Ga", 0.2461, 0.2549, 0.0881], ["Ga", 0.0051, 0.4985, 0.0852], ["Ga", 0.2533, 0.7448, 0.0825], ["Ga", 0.5037, 0.9933, 0.0868], ["Ga", 0.7483, 0.2532, 0.0884], ["Ga", 0.5018, 0.5004, 0.0843], ["Ga", 0.7575, 0.7477, 0.0841], ["As", 0.1379, 0.3833, 0.0411], ["As", 0.3713, 0.1233, 0.0514], ["As", 0.1235, 0.8708, 0.0405], ["As", 0.3907, 0.6261, 0.0359], ["As", 0.6239, 0.3652, 0.0428], ["As", 0.8617, 0.1252, 0.0459], ["As", 0.6311, 0.8752, 0.0408], ["As", 0.887, 0.6212, 0.04], ["Ga", 0.0163, 0.2318, 0.0116], ["Ga", 0.245, 0.0181, 0.0053], ["Ga", 0.9975, 0.7598, 0.9925], ["Ga", 0.3061, 0.4647, 0.9942], ["Ga", 0.4825, 0.2369, 0.0034], ["Ga", 0.7027, 0.0438, 0.9995], ["Ga", 0.541, 0.738, 0.9911], ["Ga", 0.7416, 0.5023, 0.0033], ["O", 0.5678, 0.012, 0.5807], ["O", 0.5997, 0.4314, 0.6272], ["O", 0.7212, 0.0824, 0.8515], ["O", 0.5082, 0.9569, 0.4919], ["Al", 0.3269, 0.4474, 0.5021], ["Al", 0.8517, 0.4623, 0.6792], ["Al", 0.0545, 0.2251, 0.5615], ["O", 0.8939, 0.8092, 0.666], ["O", 0.1462, 0.1315, 0.4557], ["O", 0.8542, 0.813, 0.9703], ["O", 0.7007, 0.4641, 0.874], ["Al", 0.9314, 0.6587, 0.8539], ["O", 0.87, 0.3297, 0.6573], ["Al", 0.4674, 0.9969, 0.9448], ["O", 0.6089, 0.7878, 0.8347], ["O", 0.2069, 0.2114, 0.539], ["O", 0.1214, 0.118, 0.9916], ["O", 0.648, 0.615, 0.9749], ["O", 0.12, 0.6399, 0.4402], ["O", 0.081, 0.73, 0.9441], ["O", 0.2511, 0.1758, 0.6865], ["O", 0.4031, 0.8122, 0.8707], ["Nb", 0.6229, 0.0326, 0.6308], ["O", 0.2384, 0.5543, 0.6988], ["Nb", 0.5851, 0.0816, 0.5176], ["O", 0.2479, 0.76, 0.4865], ["O", 0.0139, 0.9645, 0.9346], ["Nb", 0.4556, 0.4495, 0.5926], ["O", 0.2663, 0.8581, 0.7969], ["O", 0.8465, 0.0439, 0.7004], ["O", 0.7457, 0.7629, 0.4925], ["O", 0.4181, 0.8752, 0.7352], ["O", 0.4746, 0.7557, 0.5174], ["O", 0.6936, 0.8636, 0.9023], ["O", 0.8945, 0.6542, 0.5901], ["Al", 0.9035, 0.9578, 0.6586], ["O", 0.025, 0.0881, 0.5294], ["O", 0.2918, 0.0992, 0.6029], ["O", 0.3323, 0.3501, 0.4614], ["O", 0.7679, 0.3062, 0.8145], ["O", 0.4055, 0.1437, 0.7525], ["O", 0.7781, 0.9919, 0.6257], ["Al", 0.0721, 0.8444, 0.9019], ["Nb", 0.2056, 0.7393, 0.6837], ["Nb", 0.127, 0.5703, 0.9128], ["O", 0.5705, 0.5363, 0.5604], ["O", 0.8693, 0.7499, 0.8156], ["Al", 0.4755, 0.0026, 0.76], ["O", 0.5114, 0.8411, 0.9477], ["Nb", 0.7359, 0.5488, 0.5907], ["Al", 0.3962, 0.2012, 0.7013], ["O", 0.8335, 0.6567, 0.8972], ["O", 0.8746, 0.296, 0.8804], ["Nb", 0.8637, 0.7437, 0.5392], ["O", 0.4367, 0.2853, 0.609], ["O", 0.7772, 0.9115, 0.7803], ["O", 0.6118, 0.9839, 0.7369], ["Al", 0.5504, 0.2846, 0.6472], ["Al", 0.6287, 0.2873, 0.7921], ["Al", 0.1549, 0.8429, 0.7602], ["O", 0.124, 0.7001, 0.7392], ["Al", 0.0969, 0.5509, 0.7245], ["Nb", 0.5053, 0.7875, 0.7002], ["O", 0.6077, 0.1298, 0.4595], ["O", 0.2465, 0.5416, 0.9485], ["O", 0.4406, 0.3514, 0.689], ["O", 0.7388, 0.4653, 0.7162], ["Al", 0.3449, 0.2165, 0.5667], ["O", 0.0433, 0.0181, 0.6444], ["O", 0.4882, 0.024, 0.8921], ["Nb", 0.623, 0.5354, 0.7445], ["Al", 0.8164, 0.2699, 0.6133], ["O", 0.4723, 0.1831, 0.536], ["O", 0.6753, 0.2053, 0.6257], ["O", 0.5554, 0.101, 0.9772], ["O", 0.9383, 0.5118, 0.838], ["O", 0.5206, 0.2147, 0.8236], ["Nb", 0.5926, 0.6543, 0.5134], ["O", 0.69, 0.7072, 0.5646], ["O", 0.3693, 0.5283, 0.6306], ["O", 0.1872, 0.8857, 0.709], ["O", 0.4768, 0.9933, 0.8132], ["O", 0.5554, 0.4135, 0.7725], ["O", 0.1446, 0.1727, 0.904], ["O", 0.1878, 0.4947, 0.8644], ["Nb", 0.8312, 0.9107, 0.926], ["Nb", 0.8692, 0.4103, 0.5114], ["Nb", 0.1553, 0.4063, 0.8159], ["O", 0.2768, 0.9817, 0.514], ["Nb", 0.1716, 0.125, 0.6396], ["O", 0.7462, 0.0776, 0.5291], ["O", 0.7803, 0.0476, 0.9503], ["Al", 0.5484, 0.8035, 0.8926], ["O", 0.7097, 0.5857, 0.7914], ["O", 0.5121, 0.1403, 0.6703], ["O", 0.998, 0.3494, 0.5368], ["O", 0.7701, 0.3013, 0.4866], ["Nb", 0.7039, 0.5742, 0.9148], ["O", 0.7917, 0.3947, 0.578], ["O", 0.2692, 0.1068, 0.8303], ["O", 0.9609, 0.2342, 0.9575], ["O", 0.0988, 0.7096, 0.6442], ["O", 0.6747, 0.2065, 0.7491], ["Al", 0.9048, 0.3513, 0.9295], ["O", 0.0371, 0.9091, 0.7863], ["O", 0.9743, 0.0809, 0.8502], ["O", 0.6216, 0.6258, 0.4533], ["O", 0.3976, 0.3459, 0.9765], ["O", 0.3773, 0.873, 0.4398], ["Al", 0.9354, 0.6761, 0.6463], ["O", 0.0123, 0.468, 0.9275], ["Al", 0.8411, 0.1794, 0.8413], ["O", 0.9051, 0.1747, 0.5844], ["O", 0.0737, 0.6997, 0.8722], ["O", 0.0017, 0.7025, 0.5136], ["O", 0.4923, 0.5917, 0.7069], ["Al", 0.0629, 0.1126, 0.9415], ["O", 0.0805, 0.27, 0.8269], ["Nb", 0.7084, 0.7554, 0.7952], ["O", 0.1796, 0.9262, 0.874], ["O", 0.2993, 0.3397, 0.8013], ["O", 0.4657, 0.5251, 0.4903], ["Al", 0.8847, 0.0523, 0.5513], ["O", 0.8662, 0.0999, 0.7896], ["O", 0.0952, 0.4626, 0.7668], ["Al", 0.3704, 0.2014, 0.8038], ["O", 0.9267, 0.8722, 0.8742], ["O", 0.7877, 0.5548, 0.5278], ["Al", 0.1399, 0.6512, 0.4941], ["Al", 0.3625, 0.8683, 0.4951], ["O", 0.9413, 0.4718, 0.4668], ["O", 0.6283, 0.7294, 0.7405], ["O", 0.7874, 0.4393, 0.9519], ["Al", 0.8251, 0.4135, 0.8473], ["O", 0.3669, 0.7489, 0.6682], ["O", 0.5731, 0.8828, 0.6614], ["Nb", 0.3211, 0.9263, 0.8445], ["Nb", 0.7559, 0.0651, 0.7453], ["Al", 0.38, 0.499, 0.6838], ["O", 0.9757, 0.5531, 0.69], ["O", 0.7928, 0.5738, 0.6457], ["Al", 0.1256, 0.1387, 0.8546], ["O", 0.5695, 0.6505, 0.9006], ["O", 0.2043, 0.5278, 0.5122], ["O", 0.3227, 0.9962, 0.9592], ["O", 0.1097, 0.2507, 0.6123], ["Nb", 0.9128, 0.9436, 0.8182], ["Al", 0.172, 0.0858, 0.509], ["O", 0.8885, 0.8958, 0.5548], ["O", 0.3605, 0.3851, 0.5506], ["Al", 0.5674, 0.078, 0.8503]]}, "structure_after_r2scan": {"lattice_angstrom": [[11.336, 0.0, 0.0], [0.0, 11.336, 0.0], [0.0, 0.0, 32.871]], "sites_fractional": [["Ga", 0.0428, 0.0462, 0.4217], ["Ga", 0.2478, 0.2478, 0.4308], ["Ga", 0.0208, 0.5223, 0.4217], ["Ga", 0.2489, 0.7508, 0.4292], ["Ga", 0.4862, 0.9772, 0.4295], ["Ga", 0.7209, 0.2393, 0.4373], ["Ga", 0.4989, 0.5123, 0.4342], ["Ga", 0.7333, 0.729, 0.435], ["As", 0.1253, 0.3702, 0.3861], ["As", 0.3774, 0.1238, 0.3894], ["As", 0.1242, 0.8793, 0.3871], ["As", 0.3727, 0.622, 0.3877], ["As", 0.6189, 0.3763, 0.392], ["As", 0.869, 0.1347, 0.3924], ["As", 0.633, 0.8729, 0.3904], ["As", 0.8689, 0.6301, 0.3874], ["Ga", 0.9974, 0.251, 0.3443], ["Ga", 0.2538, 0.0032, 0.3447], ["Ga", 0.9963, 0.7534, 0.3447], ["Ga", 0.2512, 0.4975, 0.3445], ["Ga", 0.4992, 0.2503, 0.3461], ["Ga", 0.7531, 0.9999, 0.3462], ["Ga", 0.5013, 0.7491, 0.3463], ["Ga", 0.7462, 0.498, 0.346], ["As", 0.125, 0.125, 0.3018], ["As", 0.375, 0.375, 0.3018], ["As", 0.125, 0.625, 0.3018], ["As", 0.375, 0.875, 0.3018], ["As", 0.625, 0.125, 0.3018], ["As", 0.875, 0.375, 0.3018], ["As", 0.625, 0.625, 0.3018], ["As", 0.875, 0.875, 0.3018], ["Ga", 0.0, 0.0, 0.2587], ["Ga", 0.25, 0.25, 0.2587], ["Ga", 0.0, 0.5, 0.2587], ["Ga", 0.25, 0.75, 0.2587], ["Ga", 0.5, 0.0, 0.2587], ["Ga", 0.75, 0.25, 0.2587], ["Ga", 0.5, 0.5, 0.2587], ["Ga", 0.75, 0.75, 0.2587], ["As", 0.125, 0.375, 0.2155], ["As", 0.375, 0.125, 0.2155], ["As", 0.125, 0.875, 0.2155], ["As", 0.375, 0.625, 0.2155], ["As", 0.625, 0.375, 0.2155], ["As", 0.875, 0.125, 0.2155], ["As", 0.625, 0.875, 0.2155], ["As", 0.875, 0.625, 0.2155], ["Ga", 0.0, 0.25, 0.1724], ["Ga", 0.25, 0.0, 0.1724], ["Ga", 0.0, 0.75, 0.1724], ["Ga", 0.25, 0.5, 0.1724], ["Ga", 0.5, 0.25, 0.1724], ["Ga", 0.75, 0.0, 0.1724], ["Ga", 0.5, 0.75, 0.1724], ["Ga", 0.75, 0.5, 0.1724], ["As", 0.125, 0.125, 0.1293], ["As", 0.375, 0.375, 0.1293], ["As", 0.125, 0.625, 0.1293], ["As", 0.375, 0.875, 0.1293], ["As", 0.625, 0.125, 0.1293], ["As", 0.875, 0.375, 0.1293], ["As", 0.625, 0.625, 0.1293], ["As", 0.875, 0.875, 0.1293], ["Ga", 0.9993, 0.9944, 0.0849], ["Ga", 0.246, 0.2548, 0.0878], ["Ga", 0.004, 0.4992, 0.085], ["Ga", 0.2531, 0.745, 0.0826], ["Ga", 0.5039, 0.9931, 0.0868], ["Ga", 0.7485, 0.2529, 0.0881], ["Ga", 0.5007, 0.5007, 0.084], ["Ga", 0.757, 0.7482, 0.0838], ["As", 0.1366, 0.3829, 0.0406], ["As", 0.3712, 0.1227, 0.0507], ["As", 0.125, 0.8705, 0.0396], ["As", 0.3873, 0.6255, 0.0357], ["As", 0.6224, 0.3645, 0.0424], ["As", 0.8617, 0.1237, 0.0455], ["As", 0.6305, 0.8759, 0.0402], ["As", 0.8844, 0.6202, 0.0391], ["Ga", 0.0146, 0.2316, 0.0109], ["Ga", 0.2445, 0.0196, 0.004], ["Ga", 0.9972, 0.7576, 0.9924], ["Ga", 0.3007, 0.4634, 0.994], ["Ga", 0.4805, 0.2386, 0.0028], ["Ga", 0.7009, 0.0464, 0.9994], ["Ga", 0.537, 0.7372, 0.9915], ["Ga", 0.7386, 0.5012, 0.0022], ["O", 0.5609, 0.0025, 0.581], ["O", 0.5926, 0.4211, 0.6267], ["O", 0.721, 0.0721, 0.8479], ["O", 0.5074, 0.9537, 0.489], ["Al", 0.3257, 0.4425, 0.5015], ["Al", 0.8433, 0.4578, 0.6796], ["Al", 0.0505, 0.2177, 0.5621], ["O", 0.8881, 0.8008, 0.6647], ["O", 0.1429, 0.1287, 0.4559], ["O", 0.8549, 0.8159, 0.9715], ["O", 0.6874, 0.4599, 0.8746], ["Al", 0.9201, 0.6532, 0.8537], ["O", 0.8578, 0.3245, 0.6578], ["Al", 0.4669, 0.997, 0.9452], ["O", 0.6079, 0.8044, 0.8345], ["O", 0.2034, 0.2053, 0.5393], ["O", 0.1194, 0.118, 0.9909], ["O", 0.6416, 0.6133, 0.9742], ["O", 0.1184, 0.6373, 0.4404], ["O", 0.0769, 0.7285, 0.9427], ["O", 0.2455, 0.1633, 0.6863], ["O", 0.3957, 0.8089, 0.8687], ["Nb", 0.6207, 0.0237, 0.6295], ["O", 0.2327, 0.5473, 0.697], ["Nb", 0.5855, 0.081, 0.5131], ["O", 0.246, 0.7548, 0.4874], ["O", 0.0132, 0.9643, 0.9331], ["Nb", 0.4517, 0.4409, 0.5916], ["O", 0.2585, 0.8421, 0.7937], ["O", 0.8408, 0.0363, 0.6979], ["O", 0.7437, 0.7569, 0.4922], ["O", 0.412, 0.8737, 0.7318], ["O", 0.4746, 0.7535, 0.5171], ["O", 0.6919, 0.8615, 0.9056], ["O", 0.8909, 0.6439, 0.5897], ["Al", 0.8984, 0.9492, 0.6563], ["O", 0.0218, 0.0805, 0.5306], ["O", 0.2879, 0.0879, 0.6022], ["O", 0.3333, 0.3483, 0.4601], ["O", 0.76, 0.3017, 0.8141], ["O", 0.4015, 0.1375, 0.7516], ["O", 0.7772, 0.9848, 0.622], ["Al", 0.0648, 0.8408, 0.9004], ["Nb", 0.2, 0.7291, 0.6814], ["Nb", 0.1216, 0.5681, 0.9114], ["O", 0.5665, 0.5307, 0.5602], ["O", 0.8595, 0.7471, 0.8154], ["Al", 0.4713, 0.9967, 0.758], ["O", 0.5028, 0.8409, 0.949], ["Nb", 0.7318, 0.5422, 0.5899], ["Al", 0.3904, 0.1931, 0.7003], ["O", 0.8245, 0.6533, 0.8971], ["O", 0.8663, 0.2924, 0.8797], ["Nb", 0.8607, 0.7361, 0.5387], ["O", 0.4319, 0.2759, 0.6078], ["O", 0.7769, 0.9083, 0.778], ["O", 0.6091, 0.9804, 0.7368], ["Al", 0.5445, 0.2741, 0.6461], ["Al", 0.6227, 0.2803, 0.7911], ["Al", 0.1446, 0.8331, 0.7577], ["O", 0.1164, 0.6913, 0.737], ["Al", 0.0922, 0.5417, 0.7233], ["Nb", 0.499, 0.7808, 0.6984], ["O", 0.6109, 0.1373, 0.4589], ["O", 0.2394, 0.5384, 0.9477], ["O", 0.4324, 0.3428, 0.6877], ["O", 0.737, 0.4702, 0.7188], ["Al", 0.3428, 0.2056, 0.566], ["O", 0.0392, 0.0058, 0.6422], ["O", 0.5008, 0.0032, 0.8917], ["Nb", 0.6139, 0.5329, 0.7457], ["Al", 0.8102, 0.2641, 0.6132], ["O", 0.4691, 0.1729, 0.5348], ["O", 0.67, 0.1972, 0.6243], ["O", 0.5539, 0.1018, 0.9764], ["O", 0.9215, 0.509, 0.8364], ["O", 0.5186, 0.2033, 0.823], ["Nb", 0.5895, 0.6487, 0.5126], ["O", 0.687, 0.7004, 0.5642], ["O", 0.3647, 0.5203, 0.6293], ["O", 0.1786, 0.8755, 0.7068], ["O", 0.4658, 0.9882, 0.8114], ["O", 0.5488, 0.4057, 0.7716], ["O", 0.1433, 0.1697, 0.9025], ["O", 0.181, 0.492, 0.8621], ["Nb", 0.8298, 0.9128, 0.9272], ["Nb", 0.8717, 0.4067, 0.5114], ["Nb", 0.1575, 0.3977, 0.8149], ["O", 0.2752, 0.9781, 0.513], ["Nb", 0.1685, 0.1122, 0.6391], ["O", 0.7428, 0.0678, 0.5291], ["O", 0.7809, 0.0518, 0.9505], ["Al", 0.5418, 0.8169, 0.8932], ["O", 0.6904, 0.5869, 0.7941], ["O", 0.5065, 0.1318, 0.6695], ["O", 0.9969, 0.3452, 0.5387], ["O", 0.7759, 0.2981, 0.486], ["Nb", 0.6914, 0.5752, 0.914], ["O", 0.7876, 0.3889, 0.5776], ["O", 0.2629, 0.0962, 0.8287], ["O", 0.9602, 0.2345, 0.9565], ["O", 0.0935, 0.7011, 0.642], ["O", 0.6727, 0.2022, 0.7481], ["Al", 0.8982, 0.3495, 0.9288], ["O", 0.0316, 0.9027, 0.7857], ["O", 0.9698, 0.078, 0.849], ["O", 0.6195, 0.621, 0.4528], ["O", 0.3969, 0.3487, 0.9758], ["O", 0.373, 0.8637, 0.4394], ["Al", 0.9306, 0.6678, 0.6453], ["O", 0.0063, 0.4664, 0.9252], ["Al", 0.8373, 0.1766, 0.8397], ["O", 0.9002, 0.17, 0.5846], ["O", 0.0631, 0.6956, 0.8707], ["O", 0.9992, 0.6944, 0.5136], ["O", 0.485, 0.584, 0.7066], ["Al", 0.0619, 0.1128, 0.9407], ["O", 0.078, 0.2644, 0.8261], ["Nb", 0.6999, 0.7569, 0.7947], ["O", 0.1702, 0.9198, 0.8707], ["O", 0.3009, 0.3291, 0.8019], ["O", 0.4643, 0.5218, 0.4901], ["Al", 0.88, 0.0445, 0.5529], ["O", 0.8653, 0.0977, 0.7878], ["O", 0.098, 0.4545, 0.7658], ["Al", 0.3685, 0.1888, 0.8034], ["O", 0.919, 0.8714, 0.8737], ["O", 0.7851, 0.5488, 0.5272], ["Al", 0.1384, 0.6455, 0.4944], ["Al", 0.3603, 0.8636, 0.4947], ["O", 0.9456, 0.4675, 0.4673], ["O", 0.6174, 0.7258, 0.7406], ["O", 0.7827, 0.438, 0.9513], ["Al", 0.8113, 0.4104, 0.8476], ["O", 0.3615, 0.7424, 0.6664], ["O", 0.5717, 0.8739, 0.6606], ["Nb", 0.31, 0.915, 0.8406], ["Nb", 0.7542, 0.0607, 0.7439], ["Al", 0.3748, 0.4909, 0.6823], ["O", 0.9711, 0.5452, 0.6885], ["O", 0.7852, 0.5674, 0.6452], ["Al", 0.1217, 0.1326, 0.8536], ["O", 0.5642, 0.6601, 0.8984], ["O", 0.2029, 0.5218, 0.5121], ["O", 0.3206, 0.0047, 0.9569], ["O", 0.1065, 0.2396, 0.6131], ["Nb", 0.908, 0.9401, 0.8177], ["Al", 0.1679, 0.0806, 0.5091], ["O", 0.8875, 0.8871, 0.5544], ["O", 0.3595, 0.3761, 0.5492], ["Al", 0.5669, 0.0643, 0.8481]]}, "definitions": "The barrier for holes is the channel's valence edge less the insulator's, and that for electrons is the insulator's conduction edge less the channel's. By our own rule, the glass's valence edge passes over one filled level for every 20 anions, which in oxides usually puts it 0.2 to 0.7 eV under the highest, and with nitrogen can put it further. Its conduction edge passes over up to as many empty levels that are spread over fewer than ten atoms.", "run_times": ["r²SCAN and HSE06 on the channel's crystal in our DFT code (8 atoms): 46 s on 16 vCPUs (Intel Xeon).", "melt, quench and vibrations of the glass with PET-MAD, 6 runs (110 atoms): 2,192 to 2,591 s each on 4 vCPUs (AMD EPYC).", "r²SCAN relaxation of the glass in our DFT code, 6 runs (110 atoms): 240 to 604 s each on 16 vCPUs (AMD EPYC, Intel Xeon).", "levels of the glass in our DFT code, once with HSE06 and twice with dielectric-dependent PBE0, 6 runs (110 atoms): 267 to 481 s each on 16 vCPUs (AMD EPYC, Intel Xeon).", "melt and quench of the insulator on the channel with PET-MAD, 10 runs (239 atoms): 715 to 1,659 s each on 16 vCPUs (AMD EPYC, Intel Xeon).", "r²SCAN relaxation of the stack in our DFT code, 10 runs (239 atoms): 242 to 901 s each on 16 vCPUs (Intel Xeon)."]}